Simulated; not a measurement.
{"formula": "C2H5O2N", "space_group": "P2_1", "property": "refractive index and optical absorption", "method": {"name": "r²SCAN+rVV10 by independent particles, moved to HSE06's gap, without excitons, local fields, phonons or spin–orbit coupling", "program": "dft", "known_error": "In our tests on three crystals of molecules or rare-gas atoms the refractive index was 6 to 9% too high, partly because their relaxed cells are denser than the measured ones."}, "notes": ["Local fields, which are strong in a molecule or a molecular ion, would lower the index most along its bonds, and can halve the birefringence, though they hardly changed a carbonate's.", "The onsets rest on HSE06's gap, which is too narrow in such crystals, and leave out excitons, which lower a real edge and so take back much of that error, or reverse it. In our two tests, that gap lay 0.3 and 0.4 eV above the measured edge of absorption.", "Coordinates of k are in the reciprocal axes of the conventional cell.", "The remaining notes are on the crystal's structure and ground state.", "In a crystal of molecules, the gap in r²SCAN+rVV10 was typically 35 to 45% narrower than by G₀W₀ in our tests."], "values": {"refractive_index_at_long_wavelengths": 1.61, "electronic_permittivity": 2.6, "refractive_index_at_589_nm": 1.63, "refractive_index_at_589_nm_by_polarisation": {"along b": 1.53, "at 6° from c": 1.62, "nearly perpendicular to the bc plane": 1.72}, "birefringence_at_long_wavelengths": 0.179, "birefringence_at_589_nm": 0.189, "abbe_number": 66, "onset_of_direct_absorption_at_1_per_μm_eV": 7.13, "onset_above_band_gap_eV": 0.13, "onset_of_direct_absorption_at_10_per_μm_eV": 7.67, "direct_absorption_at_589_nm_per_μm": 0, "efficiency_of_an_ideal_solar_cell_0.5_μm_thick_by_direct_absorption_percent": 0.0}, "structure": {"cell": {"a": 5.021, "b": 6.016, "c": 5.384, "beta": 113.94}, "sites": [["C", "2a", 0.1182, 0, 0.2678], ["C", "2a", 0.1442, 0.9826, 0.5589], ["H", "2a", 0.0888, 0.4328, 0.8752], ["H", "2a", 0.128, 0.1765, 0.2236], ["H", "2a", 0.3481, 0.7168, 0.2591], ["H", "2a", 0.3559, 0.912, 0.0372], ["H", "2a", 0.4388, 0.44, 0.6267], ["O", "2a", 0.0824, 0.5155, 0.4015], ["O", "2a", 0.3937, 0.9457, 0.7419], ["N", "2a", 0.3594, 0.8849, 0.232]], "relaxed_in": "r²SCAN+rVV10", "starting_structure": "a measured one from the Crystallography Open Database"}, "ground_state": {"method": "r²SCAN+rVV10", "program": "dft", "energy_above_hull_meV_per_atom": 91, "magnetic_order": "none"}, "notes_on_the_results": {"notes": ["Every transition is moved up by 1.38 eV, which makes the least direct gap 7.12 eV, as in HSE06. The band gap in HSE06 is 7.00 eV, and without phonons nothing is absorbed between the two.", "The transition across r²SCAN+rVV10's least direct gap, at a point near k = (0.17, 0.25, −0.13), is weak: its Kane energy 2|p|²/m is 0.04 eV, as a mean over polarisations. The first transition at that point whose mean Kane energy is 1 eV or more lies 0.98 eV higher.", "The polarisations' onsets lie close together: their spread, from where one reaches 1 per μm to where all do, is 0.03 eV.", "Up to 14 eV, the mean ε₂, smoothed by 0.1 eV, has peaks of 3.9 at 8.1 eV and 2.6 at 10.4 eV.", "The remaining notes are on the crystal's structure and ground state.", "Its volume ends 6% smaller than in the measured structure from which it began. The calculation leaves out thermal and zero-point expansion."]}, "run_times": {"this_property": ["HSE06 single point with band energies (20 atoms, 45 k-points, bands at 12 k-points): 17 s on 16 vCPUs (AMD EPYC).", "r²SCAN+rVV10 single point with independent-particle optics (20 atoms, 120 k-points, 60-point k-mesh for the optics, 74 bands, k·p interpolation between the k-points): 47 s on 4 vCPUs (AMD EPYC).", "r²SCAN+rVV10 single point with independent-particle optics (20 atoms, 120 k-points, 1 k-point for the optics, 32 empty bands): 28 s on 4 vCPUs (AMD EPYC).", "Together these used 9.5 vCPU-minutes."]}}